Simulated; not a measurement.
{"formula": "Mg2Ga2Te2S3", "space_group": "P-3m1", "property": "spin–orbit splittings at the band edges", "method": {"name": "r²SCAN with spin–orbit coupling", "program": "dft", "known_error": "In our tests on 11 semiconductors with no atom heavier than tellurium, r²SCAN's split-off energies were typically 5% under the measured ones (in Carrier and Wei, arXiv:cond-mat/0403409), while its gaps are usually too narrow, and its spin splittings have had only one test against measurement (Sakano et al., arXiv:1205.3005)."}, "notes": ["The bands, and so the gap, were made self-consistent with spin–orbit coupling, with no atom moved.", "The crystal has an inversion, which with time reversal keeps every level twofold, so no band's spins are split.", "The remaining notes are on the crystal's structure and ground state.", "The gap in r²SCAN+rVV10 is typically 20 to 30% too narrow, by our tests.", "With spin–orbit coupling a gap in r²SCAN+rVV10 is usually too narrow, so it needn't be nearer the real one than the gap without."], "values": {"r²SCAN_gap_without_the_coupling_eV": 1.63, "r²SCAN_gap_with_the_coupling_eV": 1.37, "valence_top_at": "Γ", "conduction_bottom_at": "M", "valence_spin_splitting_meV": 0, "valence_spin_splitting_coefficient_α_eV_Å": 0, "conduction_spin_splitting_meV": 0, "conduction_spin_splitting_coefficient_α_eV_Å": 0}, "structure": {"cell": {"a": 3.939, "c": 16.008}, "sites": [["Mg", "2d", "1/3", "2/3", 0.0922], ["Ga", "2d", "1/3", "2/3", 0.6932], ["Te", "2d", "1/3", "2/3", 0.3878], ["S", "1a", 0, 0, 0], ["S", "2d", "1/3", "2/3", 0.83]], "relaxed_in": "r²SCAN+rVV10", "starting_structure": "a calculated one, made by putting other elements into a structure from the Materials Project or the Crystallography Open Database and relaxing it with the learned potential PET-OMat"}, "ground_state": {"method": "r²SCAN+rVV10", "program": "dft", "energy_above_hull_meV_per_atom": 22, "magnetic_order": "none"}, "notes_on_the_results": {"notes": ["Without the coupling, neither edge is a threefold level that lies clear of the other bands, so no split-off energy is given."]}, "run_times": {"this_property": ["r²SCAN single point, 2 runs (9 atoms): 10 s (72 k-points) and 11 s (225 k-points) on 4 vCPUs (Intel Xeon).", "r²SCAN single point with band energies (9 atoms, 72 k-points, bands at 56 k-points): 3 s on one H100 GPU.", "r²SCAN single point with band energies (9 atoms, 72 k-points, bands at 9 k-points): 7 s on 4 vCPUs (Intel Xeon Platinum 8488C).", "r²SCAN+SOC single point with band energies (9 atoms, 72 k-points, with a search for the band edges over many further k-points): 17 s on 16 vCPUs (Intel Xeon).", "Together these used 6.4 vCPU-minutes and 3 s of an H100."]}}